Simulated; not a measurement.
{"step": "Ta(NH2)Br2* → Ta(NH)Br2* + H*", "face": "ε-TaN(10-11)", "about": "Part of a network of reactions for the thermal atomic layer deposition of TaN on itself. The slab was cut from the crystal at rev-vdW-DF2's lattice (a = 5.210, c = 2.913 Å), and is 9.2 Å thick, with its lowest 58% of atoms held and N outermost. In rev-vdW-DF2 it had the lowest surface energy of 12 endings with the film's own formula, of 4 low-index faces that aren't polar, each in its smallest cell. In rev-vdW-DF2's tests of this slab with Cl, CO and an adatom, a finer k-mesh than the energies' moved an energy of adsorption by up to 0.02 eV (0.7%), a wider cell (where the site was the same) by 0.006 eV (0.3%), and more held layers by 0.03 eV (1.1%), where the percentages are of those energies' mean size. Vibrations are taken on a rigid slab, so by the reduced mass the stretch of a bond to one of its N, other than H's, can be a quarter or more too low. The film is taken to be this form of the crystal, though it may grow in another, or be amorphous.", "method": "Plane-wave PAW DFT in our DFT code. rev-vdW-DF2 made the structures and vibrations, from starts that learned potentials proposed, and r²SCAN+rVV10, optB88-vdW and RPBE are single points on those structures. optB88-vdW is close kin to rev-vdW-DF2, so their agreement shows little, and RPBE has no dispersion, so it binds large fragments too weakly. A star marks what is adsorbed. Each fragment is alone in its cell on a clean face, where a film that grows is crowded and rough. Energies are electronic, with no zero-point energy unless they say so. The slab is Ta48N48, with its lowest 56 atoms held, in a cell of 1.12 nm² by 25 Å, with a dipole correction. Its k-mesh is 2×2 shifted for structures and 3×3 shifted for energies, which are extrapolated from a Gaussian smearing of 0.2 eV. Each energy had a search for lower electronic states. rev-vdW-DF2's also tested for a magnet, and the other methods have spin only where it found one. Wavenumbers are with the slab held still, so by the reduced mass the stretch of a bond to one of its atoms is too low, by up to about half where that atom is much the lighter. Reactants and products are each at their lowest found, and apart, from runs that aren't among those timed here. Atoms count as bonded within 1.22 times the sum of their covalent radii plus 0.1 Å, and hollows of different stacking aren't told apart.", "search": "The learned potential PET-MAD began 18 scans and 40 guesses with the bonds half made, and refined the lowest, which it also tried at 24 other places. Another learned potential climbed from 32 copies of the lowest tops. DFT tried 4 of the lowest paths, and a lower one may exist. Moves between sites and conformers are taken to be faster than the step. One calculator jumped between all these structures, which is the likely cause of any warning on its trajectory's energy.", "known_errors": ["Against 15 barriers of small molecules on Ru, Rh, Ir and NiAl, derived from measurements (three are those of functionals that match molecular beams, one of them RPBE), the mean absolute error was 0.41 eV (46% of the mean size) in rev-vdW-DF2, 0.50 (55%) in r²SCAN+rVV10, 0.35 (39%) in optB88-vdW and 0.16 (18%) in RPBE. On average rev-vdW-DF2 put the 7 from the gas 0.56 eV (77%) too low, the 5 splittings on the surface 0.29 eV (31%) too low and the 3 recombinations 0.28 eV (22%) too high. In rev-vdW-DF2, 29 differences between them of over 0.2 eV (0.87 on average) were 58% off, and 86% had the right sign. So rev-vdW-DF2 missed our pass mark (0.2 eV and 25%, with differences under 50% off and 85% right in sign). RPBE met it. Trends between faces are barely tested. No measured case had a halogen, a precursor or a large ligand, or was on Mo or a silicide.", "In all 26 whole reactions that were checked against tabulated enthalpies (of metal halides, carbonyls and RuO₄), all four methods put the way from the gaseous precursor to the film too far uphill, by a mean 1.6 to 1.9 eV a molecule (47% to 57% of the mean size). Their spread doesn't show this error, and how it's shared among the steps is unknown.", "A random 162 steps were searched again on PET-MAD alone, about three times as hard and from another seed. In rev-vdW-DF2 its top was over 0.1 eV lower (about 14% of a typical barrier) in 24, and that much higher in 11. Only 10 of the lower ones were converged saddles that lead to the products, and those were at most 0.5 eV lower.", "As a test of the program alone, VASP made r²SCAN+rVV10 single points on the same structures for 1099 steps of smaller fragments without spin. Its barriers differed from our DFT code's by a mean 0.004 eV (0.6% of their mean size), and by at most 0.03."], "outcome": "The top is a saddle that was converged on DFT's forces, with a negative curvature along its mode. DFT relaxations from its two sides gave the structures before and after it. Those could stop at 0.05 eV/Å, so either may be a shelf and no true minimum.", "top_above_the_reactants_eV": {"rev-vdW-DF2": 0.83, "r²SCAN+rVV10": 0.94, "optB88-vdW": 0.94, "RPBE": 1.13, "range": "0.30 eV, 31% of their mean size (0.11 eV without RPBE)"}, "reaction_energy_eV": {"rev-vdW-DF2": -1.45, "r²SCAN+rVV10": -1.52, "optB88-vdW": -1.46, "RPBE": -1.39, "range": "0.13 eV, 9% of their mean size (0.07 eV without RPBE)", "signs": "agree"}, "rates": {"about": "By transition-state theory, at kT/h over the highest in free energy of the top and the two sides, with no tunnelling, diffusion or count of equivalent paths. Where two fragments meet, a constant is per site, and is to be multiplied by both coverages. The adsorbate's atoms vibrate harmonically on a rigid slab, with imaginary modes and those under 50 cm⁻¹ raised to that, which understates the entropy of what is loosely bound.", "°C": [200, 300, 400], "forward": {"rev-vdW-DF2_zero_point_change_to_the_top_eV": -0.16, "rev-vdW-DF2_prefactor_over_the_top_at_300_°C_per_s": "3.3e+12", "log10_rate_constant_per_s": {"rev-vdW-DF2": [5.3, 6.6, 7.5], "r²SCAN+rVV10": [4.1, 5.6, 6.7], "optB88-vdW": [4.1, 5.6, 6.7], "RPBE": [2.0, 3.9, 5.2], "range": [3.3, 2.7, 2.3], "range_without_RPBE": [1.2, 1.0, 0.8]}}, "backward": {"rev-vdW-DF2_zero_point_change_to_the_top_eV": -0.03, "rev-vdW-DF2_prefactor_over_the_top_at_300_°C_per_s": "7.6e+12", "log10_rate_constant_per_s": {"rev-vdW-DF2": [-11.2, -6.9, -4.0], "r²SCAN+rVV10": [-13.1, -8.5, -5.3], "optB88-vdW": [-12.5, -8.0, -4.8], "RPBE": [-13.7, -9.0, -5.7], "range": [2.5, 2.1, 1.7], "range_without_RPBE": [1.9, 1.6, 1.3]}}}, "in_rev-vdW-DF2": {"apart": {"Ta(NH2)Br2*": "Ta to 1 N and 3 Ta; Br to 1 Ta; N to 1 Ta", "Ta(NH)Br2*": "Ta to 1 N and 4 Ta; Br to 1 Ta; N to 2 Ta", "H*": "H to 2 Ta"}, "along_the_path": {"before": {"eV_against_the_top_on_the_structures_mesh": -0.01, "parting_N4–H6_Å": 1.09, "bonded": "Ta to 2 N and 4 Ta; Br to 1 Ta; Br to 2 Ta; N to 2 Ta; H to 1 Ta"}, "top": {"eV_against_the_top_on_the_structures_mesh": 0.0, "parting_N4–H6_Å": 1.19, "bonded": "Ta to 2 N and 4 Ta; Br to 1 Ta (×2); N to 2 Ta; H to 1 Ta"}, "after": {"eV_against_the_top_on_the_structures_mesh": -1.68, "parting_N4–H6_Å": 2.43, "bonded": "Ta to 2 N and 4 Ta; Br to 1 Ta (×2); N to 2 Ta; H to 2 Ta"}}, "at_the_top": {"bonds_to_the_slab_Å": {"Ta1–N(s)": [2.04, 2.05], "Ta1–Ta(s)": [2.66, 3.14, 3.22, 3.32], "Br2–Ta(s)": [2.86], "Br3–Ta(s)": [2.91], "N4–Ta(s)": [2.35, 2.36], "H6–Ta(s)": [2.01]}, "own_bonds_Å": {"Ta1–Br2": 2.66, "Ta1–Br3": 2.65, "Ta1–N4": 2.21, "N4–H5": 1.03, "N4–H6": 1.19}, "bader_charge_e": -0.32, "bader_charges_e": {"Ta1": 1.73, "Br2": -0.61, "Br3": -0.61, "N4": -1.33, "H5": 0.38, "H6": 0.12}, "work_function_eV": {"clean": 4.28, "with_it": 3.96}, "d_band_centre_of_the_bonded_atoms_when_clean_eV": 0.92, "largest_move_of_a_slab_atom_Å": 0.28, "wavenumbers_cm-1": "400i 40 61 75 77 96 126 158 179 202 314 385 547 580 806 1196 1621 3372", "structure_Å": "Ta1 0.00 0.00 0.97; Br2 -2.14 1.16 2.04; Br3 1.64 1.90 1.82; N4 1.60 -1.52 0.96; H5 1.65 -1.96 1.89; H6 2.72 -1.79 0.66; Ta(s) -1.31 -0.14 -1.35; Ta(s) 0.62 -2.76 -0.78; Ta(s) 0.62 2.50 -0.84; N(s) 0.78 0.44 -0.88; Ta(s) 2.86 -0.16 -0.50; N(s) -0.98 -1.63 0.22; Ta(s) -2.47 2.46 -0.49"}}, "run_times": ["a search for a fragment's poses with the learned potential PET-MAD (102 atoms): 582 s on 16 vCPUs (Intel Xeon).", "a search for a step's saddles with the learned potential PET-MAD (102 atoms): 1,158 s on 16 vCPUs (AMD EPYC).", "rev-vdW-DF2 search for a saddle and its ends in our DFT code, with the learned potential PET-MAD choosing the steps, 2 runs (102 atoms): 837 to 1,139 s each on 16 vCPUs (AMD EPYC).", "rev-vdW-DF2 relaxation of a slab in our DFT code (96 atoms): 72 s on 16 vCPUs (AMD EPYC).", "rev-vdW-DF2 single point on a slab in our DFT code, with a search for lower electronic states, 3 runs (96 to 102 atoms): 51 to 1,028 s each on 16 vCPUs (Intel Xeon).", "r²SCAN+rVV10 single point on a slab in our DFT code, with a search for lower electronic states, 2 runs (96 to 102 atoms): 251 to 514 s each on 16 vCPUs (AMD EPYC, Intel Xeon).", "optB88-vdW single point on a slab in our DFT code, with a search for lower electronic states, 2 runs (96 to 102 atoms): 78 to 96 s each on 16 vCPUs (AMD EPYC).", "RPBE single point on a slab in our DFT code, with a search for lower electronic states, 2 runs (96 to 102 atoms): 120 to 153 s each on 16 vCPUs (AMD EPYC, Intel Xeon).", "searches for saddles and their ends with a learned potential, and not DFT (102 atoms): 16 s on one shared H100.", "rev-vdW-DF2 force constants of an adsorbate by finite differences in our DFT code (102 atoms): 723 s on 16 vCPUs (AMD EPYC)."]}